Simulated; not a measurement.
{"formula": "La3Ni6Rh2Pt", "space_group": "R-3m", "property": "electric field gradients and quadrupole couplings", "method": {"name": "r²SCAN", "program": "our DFT code", "known_error": "These runs use our DFT code's usual PAW data, as the ground state did."}, "notes": ["The gradients are for atoms at rest. Vzz is the tensor's principal value of largest size. A coupling is the size of eQVzz/h, for the isotope's tabulated quadrupole moment Q (Stone, IAEA, INDC(NDS)-0833, 2021). A site's number counts its element's sites in the structure's order.", "Spin–orbit coupling is left out, which can move the gradients at and beside Pt. In our tests it moved some heavy elements' by next to nothing, and Bi's in Bi₂Se₃ by over half.", "We haven't compared a gradient at Pt with measurement, so the known error doesn't cover it.", "The gradients are those of the magnetic state, whose order, uneven filling of the orbitals or slight distortion can give a site a gradient or an asymmetry that the structure's symmetry forbids. Where it makes a site's atoms differ, the largest is given. An NQR line leaves out the hyperfine field of that order, which would split it.", "The remaining notes are on the crystal's structure and ground state.", "The magnetic orders were compared without spin–orbit coupling, which is strong on Rh, and can change which is lowest."], "caution": "Some of these results are doubtful; see the notes after them.", "values": {"sites": {"La1": {"Vzz_1e21_V_per_m2": 10.8, "asymmetry": 0.0, "isotope": "139La", "quadrupole_coupling_size_MHz": 53.7, "highest_NQR_line_MHz": 11.5}, "La2": {"Vzz_1e21_V_per_m2": 4.0, "asymmetry": 0.0, "isotope": "139La", "quadrupole_coupling_size_MHz": 19.9, "highest_NQR_line_MHz": 4.27}, "Ni": {"Vzz_1e21_V_per_m2": 3.15, "asymmetry": 0.61, "isotope": "61Ni", "quadrupole_coupling_size_MHz": 12.3, "highest_NQR_line_MHz": 6.54}, "Rh": {"Vzz_1e21_V_per_m2": -4.91, "asymmetry": 0.0}, "Pt": {"Vzz_1e21_V_per_m2": -39.4, "asymmetry": 0.0, "Vzz_axis": "along c"}}}, "structure": {"cell": {"a": 5.102, "c": 26.032}, "sites": [["La", "3a", 0, 0, 0], ["La", "6c", 0, 0, 0.1356], ["Ni", "18h", 0.1665, 0.8335, 0.2524], ["Rh", "6c", 0, 0, 0.3311], ["Pt", "3b", 0, 0, 0.5]], "relaxed_in": "r²SCAN", "starting_structure": "a calculated one from the Open Quantum Materials Database"}, "ground_state": {"method": "r²SCAN", "program": "our DFT code", "energy_above_hull_meV_per_atom": 91, "magnetic_order": "ferromagnetic", "kind_of_order_is_decided_in_this_method": false}, "notes_on_the_results": {"notes": ["By Löwdin's projections in our DFT code, Pt's d orbitals hold 8.98 electrons, and dxy + dx²−y² − (dxz + dyz)/2 − dz² is +0.05, with z along the axis of Vzz. These counts move charge from anions to cations, so they compare only between sites with like neighbours, and to about 0.03 electron. A positive imbalance makes Vzz more positive, but uneven p orbitals, which aren't counted, often outweigh it.", "The gradient at Pt is what is left of large parts that cancel.", "The gradient at Ni is less sure than the known error says. In our repeats of gradients over 0.3 × 10²¹ V/m² that passed our other checks, our DFT code's and VASP's sizes differed by over a quarter at 17 of 48 sites of Ni, against 4% of the sites of most other elements.", "At La1, La2, Ni and Rh, a coarser mesh of k-points may change the gradient by up to a quarter, or by 0.04 × 10²¹ V/m² where it is small.", "The remaining notes are on the crystal's structure and ground state.", "The magnetic order is undecided, since the lowest states are too close to rank with confidence. DFT often gives a metal weak moments that the real one lacks, so this one's may not be real."]}, "run_times": {"this_property": ["Our DFT code, r²SCAN single point with electric field gradients (12 atoms, 1,323 k-points, spin-polarised): 2.2 min on 16 vCPUs (Intel Xeon).", "Our DFT code, r²SCAN single point with electric field gradients on a coarser k-mesh as a check (12 atoms, 500 k-points, spin-polarised): 2.5 min on 4 vCPUs (Intel Xeon).", "Our DFT code, r²SCAN single point (12 atoms, 512 k-points, spin-polarised): 24 s on 16 vCPUs (AMD EPYC).", "Together these used 51 vCPU-minutes."]}}